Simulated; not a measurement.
{"formula": "Zn2Ni11O13", "space_group": "Immm", "property": "effective masses", "method": {"name": "r²SCAN+U without spin–orbit coupling or phonons, as the bare bands' conductivity masses, averaged over each edge's carriers at 300 K", "program": "The DFT code and BoltzTraP2 26.3.1", "known_error": "We have no test on magnets, whose masses depend strongly on the functional and the U."}, "notes": ["A carrier's mass is the harmonic mean over directions.", "The distance to the next band is the least at one k-point, among the states within 0.1 eV of the edge.", "The moments are held in their order, which a real crystal may have lost at 300 K. Another order, even of nearly the same energy, can halve or double a heavy mass.", "These masses can depend strongly on the U, and with the same U two codes differed by a quarter in one of our tests. Real carriers in such a crystal may hop as small polarons, which are left out.", "The remaining notes are on the crystal's structure and ground state.", "In our tests on oxides of divalent Mn or Ni, the gap in r²SCAN with a U was mostly too narrow, by up to 1.8 eV.", "r²SCAN+U can choose the wrong magnetic order, or give one to a crystal that really has none."], "values": {"electron_mass_mₑ": 0.32, "electron_masses_by_direction_mₑ": {"along a": 0.31, "along b": 0.32, "along c": 0.33}, "electron_density_of_states_mass_mₑ": 0.31, "effective_density_of_conduction_states_at_300_K_per_cm3": 4.4e+18, "distance_to_the_next_conduction_band_of_its_spin_eV": 0.41, "hole_mass_mₑ": 2.7, "hole_masses_by_direction_mₑ": {"along a": 1.6, "along b": 3.9, "along c": 5.0}, "hole_density_of_states_mass_mₑ": 6.1, "effective_density_of_valence_states_at_300_K_per_cm3": 3.8e+20, "distance_to_the_next_valence_band_of_its_spin_eV": 0.0}, "structure": {"cell": {"a": 2.967, "b": 4.193, "c": 38.604}, "sites": [["Zn", "4i", 0, 0, 0.1537], ["Ni", "2a", 0, 0, 0], ["Ni", "4i", 0, 0, 0.0764], ["Ni", "4i", 0, 0, 0.231], ["Ni", "4i", 0, 0, 0.3076], ["Ni", "4i", 0, 0, 0.3851], ["Ni", "4i", 0, 0, 0.4617], ["O", "2d", 0.5, 0, 0.5], ["O", "4j", 0.5, 0, 0.0382], ["O", "4j", 0.5, 0, 0.1144], ["O", "4j", 0.5, 0, 0.193], ["O", "4j", 0.5, 0, 0.2694], ["O", "4j", 0.5, 0, 0.3463], ["O", "4j", 0.5, 0, 0.4234]], "relaxed_in": "r²SCAN+U (U = 2.4 eV on Ni)", "starting_structure": "a calculated one from the Materials Project"}, "ground_state": {"method": "r²SCAN+U", "program": "dft", "energy_above_hull_meV_per_atom": 18, "magnetic_order": "antiferromagnetic"}, "notes_on_the_results": {"notes": ["The magnetic cell is twice as large as the crystal's primitive cell. That folds the bands, so the next band can be the same one, brought from another wavevector."]}, "run_times": {"this_property": ["r²SCAN+U single point with band energies, 13 runs (52 atoms, 120 k-points, spin-polarised): from 74 s (bands at 1 k-point) to 3.9 min (bands at 108 k-points) on 16 vCPUs (AMD EPYC), summing to 40 min.", "BoltzTraP2, band interpolation and Boltzmann transport (52 atoms, 30 bands, 632 irreducible k-points): 40 s on 4 vCPUs (AMD EPYC).", "Together these used 11 vCPU-hours."]}}